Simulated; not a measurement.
{"material": "amorphous SiO₂/largely crystalline HfO₂ with an oxide layer of 75% Ca and 25% W", "family": "dipole layers between amorphous silica and largely crystalline hafnia", "design": {"dopant": "W", "codopant": "Ca", "share": 75}, "added_cations_1e14_per_cm2": {"Ca": 5.44, "W": 1.81}, "method": "Learned potentials made this structure. NEP89 quenched the two films, and PET-MAD relaxed them, and then, with every mass set to 25 u, melted the middle of the stack at 5000 K, held it at 3200 K for 4.5 ps, cooled it to 1400 K in 9 ps and then to 100 K, and relaxed it. r²SCAN at 500 eV (PAW, Γ point, dipole correction) then relaxed it for up to 12 steps, towards 0.12 eV/Å. Atoms tagged 0 stayed where the potentials put them, and those tagged 2 moved as one body. The undoped stacks' and crystalline oxides' values were calculated beforehand in the DFT code, with the same PAW files. A threshold shift is the vacuum step of a blank, which is the same stack with a layer of HfO₂, less this stack's.", "check_against_measurements": "This method missed its check: for six elements, differences between mean shifts were 0.32 V off, where 0.25 was allowed and predicting no change gives 0.44. That supports a large change's direction, and not its size. The other quantities are unchecked. No measured shift was compared for Ca. No measured shift was compared for W.", "limits": "There is no silicon channel, gate metal or fixed charge, and the layer was put at the interface by hand. The potentials have no explicit long-range electrostatics. PET-MAD's energies favour large dipoles more than r²SCAN's do, so it probably exaggerates differences between layers. The slab's free faces can set its gap. The melt's height is fixed by an assumed volume for each oxide, which the added thickness mostly repeats.", "note": "This is one small glass. Its step scatters from glass to glass by 0.6 to 1.2 V, depending on the layer, so only the mean of many is a prediction. A state's shares are as the DFT code divides it among the atoms, and another division would give other shares.", "zero_of_the_shifts": "The blank only adds HfO₂ to HfO₂, which should shift nothing, yet its vacuum step lies 0.26 ± 0.05 V from that of the stack with no layer, for an unknown cause. So the zero of these shifts is unsure by about that much, and those from the blank were mostly more negative than the measured ones.", "threshold_shift_of_all_cells_V": {"mean": -0.67, "standard_error": 0.084, "cells": 128, "mean_from_the_stack_with_no_layer": -0.406}, "r2SCAN": {"vacuum_step_hafnia_less_silica_eV": -1.865, "slab_gap_eV": 3.429, "highest_filled_state_shares": {"Si": 0.03, "O": 0.94, "Hf": 0.0, "Ca": 0.03, "W": 0.0}, "lowest_empty_state_shares": {"Si": 0.01, "O": 0.37, "Hf": 0.02, "Ca": 0.03, "W": 0.57}, "threshold_shift_V": 0.357, "largest_force_left_eV_per_angstrom": 0.119, "dopants": {"Ca": {"effective_coordination_number": 4.8, "oxygen_bond_angstrom": 2.347, "share_of_its_oxygens_on_Si": 0.43, "share_of_its_oxygens_on_Hf": 0.46}, "W": {"effective_coordination_number": 4.3, "oxygen_bond_angstrom": 1.811, "share_of_its_oxygens_on_Si": 0.11, "share_of_its_oxygens_on_Hf": 0.44}}, "Si_O_Si_bridges": 43, "oxygens_on_one_Si": 10, "O_O_bonds": 0}, "structure_from_the_learned_potentials": {"cell_angstrom": [10.5, 10.5, 29.0], "elements": "Si O O O O O O Si O Si O O Si O Si Si O O O O O O O Si O Si Si Si O Si O O Si O Si O O O Si Si O O O O O O Si Si O O O O O O Si Si O O O O O Si Si O O O O Si O Si O Si O Hf Hf O Hf Hf Hf O O Hf Hf O O Hf Hf O Hf O O O O O O O Hf O Hf Hf O O O Hf O O O O O O Hf O O Hf O O O Hf O O O Hf O O O Hf O Hf O O O O O O O Hf Hf O Hf Hf O O O O Ca W O O Ca O O O O Ca W Ca O Ca O Ca O O O O", "tags": "00010101010100010110011010101001110000010110100111100011001011001011111012222121222122121121212221111221221122111111122222211221112121211221211111111111111111111111", "positions_angstrom": [[4.192, 7.309, 6.281], [10.113, 2.678, 6.957], [5.676, 0.878, 5.159], [4.66, 4.407, 12.272], [7.445, 2.252, 6.664], [4.101, 6.915, 12.224], [2.158, 2.069, 6.435], [6.748, 1.652, 12.123], [2.629, 6.923, 6.053], [3.744, 8.244, 11.338], [1.363, 6.406, 8.382], [2.589, 7.944, 10.263], [7.486, 5.762, 8.615], [6.693, 7.176, 8.502], [5.198, 10.013, 5.978], [8.281, 0.335, 9.819], [8.448, 8.192, 6.414], [7.836, 5.333, 10.118], [8.457, 7.761, 11.218], [10.499, 6.681, 6.014], [5.989, 3.708, 5.291], [3.531, 2.996, 10.41], [0.067, 8.186, 9.74], [3.377, 1.341, 7.231], [9.313, 10.253, 10.944], [1.363, 6.176, 6.754], [1.104, 2.34, 12.283], [5.959, 2.256, 6.041], [7.148, 0.679, 13.354], [1.162, 3.162, 7.117], [6.44, 9.789, 6.999], [9.271, 5.556, 12.385], [1.267, 7.108, 9.832], [2.374, 0.012, 14.491], [8.837, 1.728, 7.262], [5.156, 6.067, 5.921], [8.263, 9.516, 8.817], [6.666, 4.734, 7.661], [5.213, 7.354, 9.119], [0.403, 5.238, 12.278], [4.788, 8.552, 5.375], [6.976, 0.72, 10.718], [5.0, 5.948, 9.994], [4.737, 2.256, 7.141], [7.517, 3.024, 12.212], [1.644, 3.34, 8.673], [6.424, 5.077, 6.067], [9.644, 0.272, 16.826], [5.089, 1.813, 12.228], [2.539, 1.75, 18.29], [0.376, 3.687, 11.779], [8.926, 6.031, 7.932], [8.643, 1.626, 8.869], [3.774, 10.405, 6.647], [4.008, 2.958, 11.95], [8.1, 6.169, 11.483], [4.245, 7.67, 7.878], [7.83, 5.786, 5.566], [5.056, 8.488, 10.322], [1.404, 4.589, 6.43], [3.258, 7.815, 15.259], [9.865, 8.708, 11.104], [8.938, 6.659, 6.421], [8.978, 0.225, 6.649], [0.199, 1.669, 13.395], [2.813, 1.052, 8.728], [0.994, 6.029, 10.989], [2.293, 2.243, 9.692], [1.406, 1.563, 10.868], [5.12, 5.809, 11.639], [6.615, 6.241, 12.177], [8.029, 9.513, 7.207], [7.828, 1.506, 19.652], [9.575, 1.418, 23.414], [4.327, 9.251, 22.313], [0.829, 7.812, 23.838], [6.076, 1.416, 23.415], [0.831, 8.515, 18.088], [9.575, 6.667, 23.413], [4.419, 1.518, 19.805], [2.577, 8.135, 22.021], [7.825, 9.254, 22.317], [2.577, 6.664, 23.41], [4.299, 4.166, 20.168], [0.823, 5.372, 23.78], [0.826, 4.001, 22.312], [9.422, 5.447, 19.707], [7.821, 5.374, 23.787], [2.673, 0.324, 19.752], [0.817, 9.558, 20.029], [7.827, 2.566, 23.841], [7.543, 6.64, 19.68], [6.077, 2.887, 22.025], [9.614, 1.606, 17.777], [7.828, 7.816, 23.841], [4.326, 7.812, 23.839], [7.825, 4.004, 22.315], [2.625, 4.291, 18.075], [7.921, 8.242, 18.625], [6.069, 0.298, 19.615], [7.899, 9.503, 20.245], [2.576, 2.884, 22.02], [4.324, 2.563, 23.839], [2.535, 0.908, 16.351], [7.821, 0.125, 23.789], [9.564, 0.165, 21.83], [6.037, 1.542, 17.886], [4.576, 6.559, 19.224], [0.829, 2.563, 23.838], [2.572, 0.16, 21.828], [0.852, 3.071, 18.241], [0.105, 7.61, 16.277], [9.074, 5.259, 15.192], [4.39, 2.832, 18.177], [5.586, 9.015, 14.238], [0.224, 8.622, 12.409], [0.664, 1.744, 19.861], [0.827, 9.251, 22.313], [9.575, 8.139, 22.025], [6.072, 0.164, 21.829], [0.823, 0.122, 23.782], [4.326, 4.002, 22.312], [2.573, 5.41, 21.828], [9.872, 7.262, 18.932], [6.06, 4.145, 18.094], [6.076, 6.664, 23.414], [6.07, 5.413, 21.827], [6.023, 5.31, 19.74], [9.381, 9.696, 18.107], [4.279, 9.533, 20.149], [4.327, 0.121, 23.785], [7.7, 2.674, 16.027], [6.077, 8.137, 22.026], [0.655, 10.313, 16.497], [9.564, 5.414, 21.828], [7.738, 2.884, 17.907], [9.571, 0.537, 19.804], [9.576, 2.888, 22.025], [2.576, 1.415, 23.412], [2.77, 5.572, 19.604], [4.326, 5.37, 23.784], [2.539, 9.772, 17.979], [7.83, 4.194, 20.199], [0.833, 4.609, 20.035], [8.82, 3.12, 14.005], [3.816, 9.248, 14.446], [9.521, 4.161, 18.149], [6.272, 9.306, 18.211], [2.351, 4.053, 14.996], [7.789, 7.249, 16.804], [8.684, 0.037, 15.621], [2.117, 7.141, 18.564], [4.298, 10.247, 16.015], [6.458, 0.74, 15.566], [9.065, 6.961, 15.551], [7.113, 9.06, 12.675], [8.599, 7.93, 14.16], [4.235, 8.32, 17.85], [3.54, 9.346, 12.484], [0.101, 10.015, 14.062], [1.136, 5.313, 13.677], [1.192, 2.597, 16.293], [3.919, 2.461, 16.231], [2.65, 2.758, 12.888]]}, "structure_after_r2SCAN": {"cell_angstrom": [10.5, 10.5, 29.0], "elements": "Si O O O O O O Si O Si O O Si O Si Si O O O O O O O Si O Si Si Si O Si O O Si O Si O O O Si Si O O O O O O Si Si O O O O O O Si Si O O O O O Si Si O O O O Si O Si O Si O Hf Hf O Hf Hf Hf O O Hf Hf O O Hf Hf O Hf O O O O O O O Hf O Hf Hf O O O Hf O O O O O O Hf O O Hf O O O Hf O O O Hf O O O Hf O Hf O O O O O O O Hf Hf O Hf Hf O O O O Ca W O O Ca O O O O Ca W Ca O Ca O Ca O O O O", "tags": "00010101010100010110011010101001110000010110100111100011001011001011111012222121222122121121212221111221221122111111122222211221112121211221211111111111111111111111", "positions_angstrom": [[4.192, 7.309, 6.281], [10.113, 2.678, 6.957], [5.676, 0.878, 5.159], [4.588, 4.461, 12.286], [7.445, 2.252, 6.664], [4.035, 6.98, 12.177], [2.158, 2.069, 6.435], [6.689, 1.676, 12.015], [2.629, 6.923, 6.053], [3.688, 8.291, 11.26], [1.363, 6.406, 8.382], [2.571, 8.008, 10.16], [7.486, 5.762, 8.615], [6.693, 7.176, 8.502], [5.198, 10.013, 5.978], [8.236, 0.346, 9.794], [8.448, 8.192, 6.414], [7.787, 5.312, 10.113], [8.383, 7.768, 11.097], [10.499, 6.681, 6.014], [5.989, 3.708, 5.291], [3.512, 3.019, 10.406], [0.031, 8.253, 9.664], [3.377, 1.341, 7.231], [9.226, 10.263, 10.96], [1.363, 6.176, 6.754], [1.055, 2.422, 12.243], [5.959, 2.256, 6.041], [7.094, 0.642, 13.172], [1.162, 3.162, 7.117], [6.44, 9.789, 6.999], [9.221, 5.595, 12.328], [1.231, 7.18, 9.778], [2.154, 0.014, 14.271], [8.837, 1.728, 7.262], [5.156, 6.067, 5.921], [8.263, 9.516, 8.817], [6.666, 4.734, 7.661], [5.213, 7.354, 9.119], [0.364, 5.337, 12.223], [4.788, 8.552, 5.375], [6.877, 0.74, 10.602], [4.949, 5.962, 9.984], [4.737, 2.256, 7.141], [7.455, 3.046, 12.088], [1.644, 3.34, 8.673], [6.424, 5.077, 6.067], [9.422, 0.445, 16.563], [5.037, 1.858, 12.223], [2.312, 1.918, 17.986], [0.386, 3.79, 11.72], [8.926, 6.031, 7.932], [8.643, 1.626, 8.869], [3.774, 10.405, 6.647], [3.954, 3.002, 11.954], [8.037, 6.198, 11.443], [4.245, 7.67, 7.878], [7.83, 5.786, 5.566], [5.066, 8.504, 10.314], [1.404, 4.589, 6.43], [3.152, 7.915, 15.2], [9.789, 8.707, 11.036], [8.938, 6.659, 6.421], [8.978, 0.225, 6.649], [0.08, 1.774, 13.303], [2.813, 1.052, 8.728], [0.961, 6.127, 10.949], [2.289, 2.248, 9.684], [1.373, 1.604, 10.855], [5.053, 5.846, 11.625], [6.553, 6.281, 12.144], [8.029, 9.513, 7.207], [7.606, 1.668, 19.359], [9.337, 1.584, 23.095], [4.089, 9.418, 21.994], [0.59, 7.979, 23.518], [5.838, 1.583, 23.095], [0.606, 8.679, 17.783], [9.337, 6.834, 23.094], [4.186, 1.664, 19.501], [2.339, 8.301, 21.701], [7.587, 9.421, 21.997], [2.338, 6.831, 23.091], [4.063, 4.313, 19.845], [0.585, 5.538, 23.46], [0.588, 4.167, 21.992], [9.185, 5.617, 19.385], [7.583, 5.54, 23.467], [2.438, 0.477, 19.431], [0.586, 9.717, 19.73], [7.589, 2.733, 23.521], [7.303, 6.794, 19.334], [5.838, 3.053, 21.706], [9.393, 1.785, 17.497], [7.589, 7.982, 23.521], [4.087, 7.979, 23.52], [7.587, 4.17, 21.995], [2.41, 4.481, 17.721], [7.692, 8.417, 18.316], [5.846, 0.458, 19.302], [7.663, 9.663, 19.937], [2.338, 3.051, 21.7], [4.086, 2.73, 23.519], [2.297, 1.092, 16.023], [7.583, 0.291, 23.47], [9.326, 0.332, 21.51], [5.822, 1.714, 17.602], [4.335, 6.698, 18.909], [0.59, 2.729, 23.519], [2.334, 0.327, 21.509], [0.624, 3.238, 17.939], [-0.139, 7.843, 15.973], [8.86, 5.434, 14.993], [4.171, 2.985, 17.888], [5.429, 9.098, 14.099], [0.173, 8.579, 12.319], [0.446, 1.907, 19.566], [0.589, 9.417, 21.993], [9.337, 8.305, 21.706], [5.833, 0.33, 21.509], [0.585, 0.288, 23.462], [4.088, 4.168, 21.992], [2.335, 5.576, 21.508], [9.637, 7.428, 18.629], [5.83, 4.319, 17.768], [5.838, 6.831, 23.094], [5.832, 5.58, 21.508], [5.789, 5.47, 19.418], [9.173, 9.867, 17.835], [4.044, 9.683, 19.842], [4.088, 0.288, 23.465], [7.509, 2.809, 15.75], [5.839, 8.304, 21.706], [0.431, 10.531, 16.219], [9.326, 5.58, 21.508], [7.51, 3.056, 17.619], [9.351, 0.707, 19.506], [9.338, 3.055, 21.706], [2.338, 1.582, 23.092], [2.534, 5.726, 19.28], [4.088, 5.537, 23.464], [2.308, 9.932, 17.672], [7.59, 4.356, 19.877], [0.606, 4.761, 19.713], [8.769, 3.294, 13.849], [3.663, 9.328, 14.302], [9.287, 4.342, 17.839], [6.045, 9.475, 17.908], [2.315, 4.342, 14.997], [7.523, 7.449, 16.5], [8.45, 0.122, 15.397], [1.874, 7.294, 18.265], [4.101, 10.456, 15.767], [6.283, 0.849, 15.297], [8.821, 7.148, 15.28], [6.827, 9.096, 12.374], [8.36, 8.058, 13.852], [4.006, 8.464, 17.571], [3.463, 9.443, 12.337], [-0.179, 10.109, 13.821], [1.061, 5.467, 13.627], [0.976, 2.797, 16.01], [3.706, 2.645, 15.953], [2.589, 2.815, 12.879]]}, "run_times": ["melt and quench of 2 cells with the learned potential PET-MAD, 64 runs (164 atoms): 2,000 to 4,723 s each on 4 vCPUs (AMD EPYC, Intel Xeon).", "r²SCAN relaxation, 128 runs (164 atoms): 108 to 701 s each on 16 vCPUs (AMD EPYC, Intel Xeon).", "HSE06 single point, 4 runs (164 atoms): 412 to 460 s each on 16 vCPUs (AMD EPYC)."]}